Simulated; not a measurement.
{"formula": "Cs3DyEr2Se6", "space_group": "C2/m", "property": "refractive index and optical absorption", "method": {"name": "r²SCAN+rVV10 by independent particles, moved to HSE06's gap, without excitons, local fields, phonons or spin–orbit coupling", "program": "our DFT code", "known_error": "We have no test with 4f electrons held in the core, and in our tests on 54 other crystals with direct gaps over 1.2 eV, it missed the refractive index measured below the gap by 3% on average."}, "notes": ["The 4f electrons of Dy and Er are held in the core, so every transition from or to them is missing, and the real crystal can absorb light below these onsets.", "The onsets share the error of HSE06's gap. In our tests on six semiconductors with 4f electrons in the core, HSE06's gap was narrower than the measured one, mostly an edge of absorption, by 0.35 eV on average and by up to 0.6.", "Coordinates of k are in the reciprocal axes of the conventional cell.", "The remaining notes are on the crystal's structure and ground state.", "Dy and Er are calculated as trivalent, with their 4f electrons held in the core, so those moments and levels are left out. Their PAW files are pslibrary's, regenerated with an added f projector that was set by agreement with VASP.", "The gap in r²SCAN+rVV10 is usually too narrow, but the 4f levels that are left out, above all Pr's and Tb's, can really lie inside a wide gap, and make the real one narrower still."], "structure": {"cell": {"a": 7.235, "b": 12.535, "c": 8.649, "beta": 106.19}, "sites": [["Cs", "2a", 0, 0, 0], ["Cs", "4g", 0, 0.3339, 0], ["Dy", "2d", 0, 0.5, 0.5], ["Er", "4h", 0, 0.1667, 0.5], ["Se", "4i", 0.2263, 0, 0.6854], ["Se", "8j", 0.2297, 0.3323, 0.6856]], "relaxed_in": "r²SCAN+rVV10", "starting_structure": "a calculated one from the Alexandria database"}, "values": {"refractive_index_at_long_wavelengths": 2.28, "electronic_permittivity": 5.21, "refractive_index_at_589_nm": 2.42, "refractive_index_at_589_nm_by_polarisation": {"perpendicular to the ab plane": 2.36, "along b": 2.45, "along a": 2.45}, "birefringence_at_long_wavelengths": 0.064, "birefringence_at_589_nm": 0.09, "abbe_number": 11, "onset_of_direct_absorption_at_1_per_μm_eV": 3.36, "onset_above_band_gap_eV": 0.79, "onset_of_direct_absorption_at_10_per_μm_eV": 3.45, "direct_absorption_at_589_nm_per_μm": 0, "efficiency_of_an_ideal_solar_cell_0.5_μm_thick_by_direct_absorption_percent": 1.4}, "ground_state": {"method": "r²SCAN+rVV10", "program": "our DFT code", "energy_above_hull_meV_per_atom": 1, "magnetic_order_without_4f_moments": "none"}, "notes_on_the_results": {"notes": ["Every transition is moved up by 0.52 eV, which makes the least direct gap 3.06 eV, as in HSE06. The band gap in HSE06 is 2.57 eV, and without phonons nothing is absorbed between the two.", "The transition across r²SCAN+rVV10's least direct gap, at a point near k = (0.51, 0.3, −0.45), is forbidden or nearly so: its Kane energy 2|p|²/m is under 0.01 eV. The first transition at that point whose mean Kane energy is 1 eV or more lies 0.40 eV higher.", "Direct absorption that is under 1 per μm, but can still matter in a thick piece, begins at the least direct gap of 3.06 eV.", "The polarisations' onsets lie close together: their spread, from where one reaches 1 per μm to where all do, is 0.02 eV.", "Up to 10 eV, the mean ε₂, smoothed by 0.1 eV, has peaks of 7.0 at 4.2 eV and 8.3 at 7.3 eV.", "Sunlight (AM1.5G) offers 5.4 mA/cm² above the band gap of 2.57 eV, of which a film 500 nm thick on a mirror, with no reflection at its front, absorbs 0.7 by direct transitions. With only the radiative loss of a perfect absorber with that gap, a film's efficiency would be 1.4%. With so indirect a gap a real film also absorbs with a phonon's help, as silicon does, and could be far more efficient."]}, "run_times": {"this_property": ["Our DFT code, HSE06 single point with band energies (12 atoms, 30 k-points, bands at 4 k-points): 3.6 min on 16 vCPUs (Intel Xeon).", "Our DFT code, r²SCAN+rVV10 single point with independent-particle optics (12 atoms, 48 k-points, 159 bands, k·p interpolation between the k-points): 3.5 min on 4 vCPUs (Intel Xeon).", "Our DFT code, r²SCAN+rVV10 single point with independent-particle optics (12 atoms, 48 k-points, 1 k-point for the optics, 43 empty bands): 90 s on 4 vCPUs (Intel Xeon).", "Together these used 77 vCPU-minutes."]}}